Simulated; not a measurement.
{"title": "GaCl(g) + H* → GaHCl*, at a surface N atom on H-covered AlN(000-1)", "sort": "insertion in a surface bond", "process": "epitaxy on AlN from the vapour, or its doping, pretreatment or contamination", "equation": "GaCl(g) + H* → GaHCl*", "surface": "H-covered AlN(000-1): the face that ends in N. Three top atoms in four bear H. The site is a surface N atom. In the equation, * marks a group on the surface.", "molecules": ["gallium monochloride"], "series": [{"series": "insertion in a surface bond, as the reaction changes (crystal: AlN; face: (000-1); cover of the other sites: H; at a surface N atom, with one top atom in four uncovered)", "what_changes": "the reaction", "here": "GaCl(g) + H* → GaHCl*"}, {"series": "insertion in a surface bond, as the crystal changes (reaction: GaCl(g) + H* → GaHCl*; face: (000-1); cover of the other sites: H; at a surface N atom, with one top atom in four uncovered)", "what_changes": "the crystal", "here": "AlN"}, {"series": "insertion in a surface bond, as the face changes (reaction: GaCl(g) + H* → GaHCl*; crystal: AlN; cover of the other sites: H)", "what_changes": "the face", "here": "(000-1), at a surface N atom, with one top atom in four uncovered"}], "method": {"slab": "The slab has 8 atomic layers, and was built at the bulk's r²SCAN+rVV10 lattice constants. Its lowest two layers are held, as is the underside's ending of H on three dangling bonds in four and NH₃ on the fourth. The top's reconstruction and cover were chosen, and weren't tested against others. For this record DFT relaxed all but the 45 held atoms of the slab's 126 (Al₄₈N₅₁H₂₇), in a periodic cell of 10.75 by 10.75 Å at 120° (1.00 nm²) that is 25 Å high. Any DFT that went into making the slab beforehand, as for its lattice constants, was done in our DFT code, another plane-wave PAW code.", "dft": "Plane-wave PAW DFT in VASP 6.6.1, with a cutoff of 500 eV, a 2×2 mesh of k-points shifted from Γ by 0.5 and 0.5 of a step, Gaussian smearing of 0.02 eV and a dipole correction. Each gas is one molecule in a box, at the same cutoff. The PAW datasets are VASP's Al, Cl_h, Ga_d, H_GW and N_GW_new, whose projectors are applied in real space on slabs. Structures were converged on r²SCAN+rVV10's own forces, to 0.03 eV/Å unless a doubt says otherwise, by our optimiser, in which a learned potential only chooses the next point. Each energy is then a single point from a fresh start, with its total moment held at a whole number. Where a closed shell on a slab had orbitals that polarise easily, or a narrow gap, a start with opposed moments was tried too, and a triplet if that won, if the gap was narrow or, in r²SCAN+rVV10, if one atom had filled and empty levels close together. A molecule with a small gap was tried at other total moments. Other methods began from r²SCAN+rVV10's moments, and on a slab kept an open shell's total. The lowest state is given, and that search can miss a lower one. The values in HSE06-D3(BJ), rev-vdW-DF2 and RPBE are such single points on r²SCAN+rVV10's structures, and not those methods' own minima or saddles. RPBE has no dispersion term, so can put a state that dispersion binds, as it does a large adsorbed molecule, far too high. Short launches in RPBE start each run, seed its spins, and print the charges of r²SCAN+rVV10's orbitals, which they then hold still. Their energies and forces, of which VASP can warn, aren't used.", "search": "Paths were searched with the potential PET-MAD (PET-MAD-S 1.6, learned from r²SCAN without spin), with D3(BJ) added. From 1 choice of reacting atoms it relaxed 112 poses with the bonds half made, tried to climb from 16 of them to saddles, and drove the bonds from 10 other starts, and found 10 paths, repeats included. One of the lowest paths was then tried in DFT. Each saddle has a negative curvature in DFT, and was followed down on both sides. A lower path, or another reaction altogether, may exist. Any barrier between the gas and the path's start wasn't searched for in DFT.", "zero_point_terms": "They are harmonic, from the vibrations of 7 atoms at and around the reacting bonds, with all the others held. Each is for r²SCAN+rVV10's own states, and needn't suit a method whose value is between others. DFT's are from central differences of 0.03 Å, which soften the turning of an X–H, so that a free H₂'s or HF's reads up to about 200i cm⁻¹. "}, "known_errors": ["This sort of step hasn't been checked against measurements. Where 17 of our saddles' energies from the gas were set against experiments, mostly for small molecules on silicon and metals, r²SCAN+rVV10 was off by 0.38 eV on average (70% of their mean size), and too low in 16. On the same structures the error was 0.30 eV (55%) in rev-vdW-DF2, 0.28 eV (51%) in RPBE. These checks, and any counts of repeated searches, are from calculations in our DFT code, another code. On our DFT code's structures for 81 cases, VASP's barriers and energies differed from that code's by a mean 0.016 eV in r²SCAN+rVV10 (1.4% of their mean size), by 0.009 eV or less in HSE06-D3(BJ) and RPBE (under 1%), and by 0.031 eV in rev-vdW-DF2 (3%). In the 38 quickest of 64 cases that were repeated whole, r²SCAN+rVV10's values differed by a median 0.013 eV (1%). But three of those searches ended with another path or site, and had values up to fourfold, or 1.5 eV, apart.", "In 94 random steps of this kind, a second search with two to four times the tries found a path more than 0.1 eV lower, or one with no barrier, in 6, where barriers averaged 1.0 eV. Six slower ones hadn't ended, and neither search can find a mechanism that wasn't among its routes.", "In our DFT code, a finer k-mesh moved barriers and reaction energies by under 0.01 eV on average (under 1%), and by 0.17 eV at most.", "Energies are electronic ones, extrapolated to no smearing, with no zero-point, thermal or entropy terms and no spin–orbit coupling. They hold for this slab and coverage, and the slab's size wasn't varied for this case."], "reacting_bonds": {"site_and_mechanism": "the Ga atom enters the N–H bond", "bonds_to_form": ["Ga127–N5", "Ga127–H125"], "bonds_to_break": ["N5–H125"]}, "outcome": "One saddle was found on the path.", "values": [{"quantity": "barrier", "definition": "The energy of the saddle less that of the path's start.", "eV": {"r²SCAN+rVV10": 1.72, "HSE06-D3(BJ)": 1.86, "rev-vdW-DF2": 1.73, "RPBE": 1.71}, "agreement": "The slab's 3 methods with dispersion span 0.14 eV, or 8% of r²SCAN+rVV10's value.", "zero_point_term_to_add_eV": {"r²SCAN+rVV10": -0.16}}, {"quantity": "saddle's energy from the gas", "definition": "The energy of the saddle less that of the reactants apart. It's negative where the saddle lies below the gas's level.", "eV": {"r²SCAN+rVV10": 0.23, "HSE06-D3(BJ)": 0.26, "rev-vdW-DF2": 0.43, "RPBE": 1.1}, "agreement": "The slab's 3 methods with dispersion agree on the sign, and span 0.20 eV, or 87% of r²SCAN+rVV10's value. RPBE, without dispersion, has the same sign as r²SCAN+rVV10.", "zero_point_term_to_add_eV": {"r²SCAN+rVV10": -0.14}}, {"quantity": "reverse barrier", "definition": "The energy of the saddle less that of the path's end.", "eV": {"r²SCAN+rVV10": 1.22, "HSE06-D3(BJ)": 1.31, "rev-vdW-DF2": 1.06, "RPBE": 1.07}, "agreement": "The slab's 3 methods with dispersion span 0.25 eV, or 20% of r²SCAN+rVV10's value.", "zero_point_term_to_add_eV": {"r²SCAN+rVV10": -0.07}}, {"quantity": "adsorption energy", "definition": "The energy of the path's start less that of the reactants apart. It's negative where the gas binds, before it reacts. Only places near the reacting sites were searched.", "eV": {"r²SCAN+rVV10": -1.49, "HSE06-D3(BJ)": -1.6, "rev-vdW-DF2": -1.3, "RPBE": -0.62}, "agreement": "The slab's 3 methods with dispersion agree on the sign, and span 0.30 eV, or 20% of r²SCAN+rVV10's value. RPBE, without dispersion, has the same sign as r²SCAN+rVV10.", "zero_point_term_to_add_eV": {"r²SCAN+rVV10": 0.02}}, {"quantity": "reaction energy", "definition": "The energy of the path's end less that of the reactants apart. It's negative where the step releases energy. The product is the minimum in which this path ends, and may not be the lowest.", "eV": {"r²SCAN+rVV10": -0.99, "HSE06-D3(BJ)": -1.05, "rev-vdW-DF2": -0.63, "RPBE": 0.03}, "agreement": "The slab's 3 methods with dispersion agree on the sign, and span 0.42 eV, or 42% of r²SCAN+rVV10's value.", "zero_point_term_to_add_eV": {"r²SCAN+rVV10": -0.07}}], "rate_constants": {"about": "log₁₀ of rates in s⁻¹ over one saddle at one site, by harmonic transition-state theory. Each takes its method's energies, and r²SCAN+rVV10's quantum vibrations of the atoms that the zero-point terms cover, with those under 50 cm⁻¹ raised to that. The spread is that of the methods with dispersion. It isn't the whole error, since tunnelling, other paths, anharmonic motion and the other atoms' entropy are left out. None is given where a barrier is too low for the theory, or from a molecule that the method binds by under 3kT. They haven't been checked against measurements, and aren't rates of growth or etching.", "tables": [{"of": "From the gas over the saddle. It's for a free site and an ideal gas at 1 Torr, and holds while adsorbed molecules mostly desorb again. None is given where they would mostly fill the site.", "rates": [{"celsius": 1100, "log10_per_second": {"r²SCAN+rVV10": 2.0, "HSE06-D3(BJ)": 1.9, "rev-vdW-DF2": 1.3, "RPBE": -1.2}, "spread_in_decades": 0.7}, {"celsius": 1350, "log10_per_second": {"r²SCAN+rVV10": 2.2, "HSE06-D3(BJ)": 2.1, "rev-vdW-DF2": 1.6, "RPBE": -0.5}, "spread_in_decades": 0.6}, {"celsius": 1600, "log10_per_second": {"r²SCAN+rVV10": 2.4, "HSE06-D3(BJ)": 2.3, "rev-vdW-DF2": 1.8, "RPBE": 0.0}, "spread_in_decades": 0.6}]}, {"of": "From the path's start over the saddle. The molecule can desorb instead, so this doesn't rank gases by how readily they react.", "rates": [{"celsius": 1100, "log10_per_second": {"r²SCAN+rVV10": 7.0, "HSE06-D3(BJ)": 6.5, "rev-vdW-DF2": 7.0, "RPBE": 7.0}, "spread_in_decades": 0.5}, {"celsius": 1350, "log10_per_second": {"r²SCAN+rVV10": 7.9, "HSE06-D3(BJ)": 7.5, "rev-vdW-DF2": 7.9, "RPBE": 8.0}, "spread_in_decades": 0.4}, {"celsius": 1600, "log10_per_second": {"r²SCAN+rVV10": 8.6, "HSE06-D3(BJ)": 8.2, "rev-vdW-DF2": 8.6, "RPBE": 8.6}, "spread_in_decades": 0.4}]}, {"of": "Backwards from the path's end over the saddle.", "rates": [{"celsius": 1100, "log10_per_second": {"r²SCAN+rVV10": 9.2, "HSE06-D3(BJ)": 8.9, "rev-vdW-DF2": 9.8, "RPBE": 9.8}, "spread_in_decades": 0.9}, {"celsius": 1350, "log10_per_second": {"r²SCAN+rVV10": 9.9, "HSE06-D3(BJ)": 9.7, "rev-vdW-DF2": 10.4, "RPBE": 10.4}, "spread_in_decades": 0.7}, {"celsius": 1600, "log10_per_second": {"r²SCAN+rVV10": 10.4, "HSE06-D3(BJ)": 10.2, "rev-vdW-DF2": 10.8, "RPBE": 10.8}, "spread_in_decades": 0.6}]}]}, "notes": ["HSE06-D3(BJ)'s exact exchange is on VASP's coarser grid (PRECFOCK = Fast). "], "states": {"about": "All of these are r²SCAN+rVV10's, unless a key names another method. An atom's number is its place in the cell, and a bonded neighbour is any atom within about 1.3 times the sum of the covalent radii, which at a saddle can be a mere contact. Energies count from the surface before the step, with any arriving gas far away. An imaginary wavenumber is from DFT's curvature along a direction that the optimiser's model gave, so its size is roughly a lower limit. Stiff vibrations are the harmonic ones above 1300 cm⁻¹, of the atoms around the reacting bonds alone. A slab's gap and edges are those of the whole thin slab at its k-points, surface states and underside included, so they aren't the material's own. Those points omit Γ, so they can overstate even the slab's gap, and serve only to compare states. Where a molecule has no bound empty level, its LUMO is a state of its box. The dipole is the whole cell's, and is positive where its positive end is on top. Bader's charges are from VASP's smooth valence density, in basins that critic2 found, and in tests lay up to 0.23 e from those of our DFT code (about 6% of Si's, and 10% of H's). ", "in_order": [{"state": "the surface before the step", "is": "a minimum", "lengths_Å": {"N5–H125": 1.02}, "stiff_vibrations_per_cm": [3413], "bonded_neighbours_Å": {"N5": "H125 1.02, Al18 1.89, Al19 1.91, Al15 1.91", "H125": "N5 1.02"}, "bader_charges_e": {"N5": -2.04, "H125": 0.41}, "gap_eV": {"r²SCAN+rVV10": 3.59, "HSE06-D3(BJ)": 4.05}, "band_edges_from_the_vacuum_eV": {"r²SCAN+rVV10": {"highest_filled": -4.29, "lowest_empty": -0.7}, "HSE06-D3(BJ)": {"highest_filled": -4.8, "lowest_empty": -0.75}}, "dipole_e_Å": 1.01}, {"state": "the arriving gas", "is": "a molecule of GaCl", "bonded_neighbours_Å": {"Ga127": "Cl128 2.21"}, "bader_charges_e": {"Ga127": 0.64}, "homo_lumo_gap_eV": {"r²SCAN+rVV10": 4.63, "HSE06-D3(BJ)": 5.14}}, {"state": "the path's start", "is": "a minimum", "energy_eV": -1.49, "lengths_Å": {"Ga127–N5": 3.53, "Ga127–H125": 3.01, "N5–H125": 1.03}, "stiff_vibrations_per_cm": [3379], "bonded_neighbours_Å": {"N5": "H125 1.03, Al18 1.89, Al15 1.90, Al19 1.91", "H125": "N5 1.03", "Ga127": "N1 2.11, Cl128 2.36"}, "bader_charges_e": {"N5": -2.06, "H125": 0.42, "Ga127": 0.57, "sum over the atoms from the gas": -0.14}, "gap_eV": {"r²SCAN+rVV10": 3.03, "HSE06-D3(BJ)": 3.6}, "dipole_e_Å": 0.16, "other_bonds_since_the_reactants": "N1–Ga127 formed"}, {"state": "the saddle", "is": "a saddle", "energy_eV": 0.23, "lengths_Å": {"Ga127–N5": 3.09, "Ga127–H125": 1.66, "N5–H125": 1.79}, "angles_deg": {"H125–N5–Ga127": 25, "N5–H125–Ga127": 127}, "imaginary_wavenumber_per_cm": 799, "stiff_vibrations_per_cm": [1466], "bonded_neighbours_Å": {"N5": "Al15 1.83, Al18 1.83, Al19 1.86", "H125": "Ga127 1.66", "Ga127": "H125 1.66, N1 1.93, Cl128 2.21"}, "bader_charges_e": {"N5": -2.2, "H125": -0.04, "Ga127": 1.04, "sum over the atoms from the gas": 0.41}, "gap_eV": {"r²SCAN+rVV10": 2.71, "HSE06-D3(BJ)": 3.43}, "dipole_e_Å": 0.52, "other_bonds_since_the_reactants": "N1–Ga127 formed"}, {"state": "the path's end", "is": "a minimum", "energy_eV": -0.99, "lengths_Å": {"Ga127–N5": 2.05, "Ga127–H125": 1.56, "N5–H125": 3.06}, "stiff_vibrations_per_cm": [1930], "bonded_neighbours_Å": {"N5": "Al15 1.88, Al18 1.88, Al19 1.93, Ga127 2.05", "H125": "Ga127 1.56", "Ga127": "H125 1.56, N5 2.05, N1 2.08, Cl128 2.21"}, "bader_charges_e": {"N5": -2.21, "H125": -0.37, "Ga127": 1.42, "sum over the atoms from the gas": 0.77}, "gap_eV": {"r²SCAN+rVV10": 4.09, "HSE06-D3(BJ)": 4.67}, "dipole_e_Å": 0.34, "other_bonds_since_the_reactants": "N1–Ga127 formed"}]}, "structures": {"about": "Positions in Å of the reacting groups and the atoms that hold them, with the vacuum along +z. The slab is periodic in its plane, so two bonded atoms may be printed a cell apart. The minima and saddles are r²SCAN+rVV10's.", "the path's start": "N1 1.79 0.00 16.37; N5 1.79 3.10 16.32; Al15 0.91 1.53 15.74; Al18 3.59 3.11 15.74; Al19 0.93 4.72 15.77; H125 1.78 3.09 17.35; Ga127 1.63 0.30 18.46; Cl128 2.77 -1.64 19.15", "the saddle": "N1 1.79 0.02 16.35; N5 1.79 3.07 16.33; Al15 0.92 1.60 15.69; Al18 3.53 3.12 15.76; Al19 0.96 4.66 15.83; H125 1.81 2.24 17.91; Ga127 1.82 0.60 18.19; Cl128 1.81 -1.21 19.45", "the path's end": "N1 1.79 0.13 16.41; N5 1.80 2.97 16.41; Al15 0.87 1.57 15.58; Al18 3.55 3.10 15.75; Al19 0.96 4.63 15.87; H125 0.51 1.56 18.80; Ga127 1.79 1.57 17.91; Cl128 3.52 1.49 19.28"}, "run_times": ["relaxations with the learned potential PET-MAD and D3(BJ) (126 atoms): 33 s on 8 vCPUs (AMD EPYC).", "search for the step's paths with the learned potential PET-MAD and D3(BJ) (128 atoms): 3,686 s on 16 vCPUs (AMD EPYC).", "r²SCAN+rVV10 relaxation in VASP, with the learned potential PET-MAD choosing the steps, 2 runs (126 to 128 atoms): 508 to 621 s each on 32 vCPUs (AMD EPYC, Intel Xeon).", "r²SCAN+rVV10 single point in VASP, after a rough start in RPBE, 5 runs (126 to 128 atoms): 333 to 596 s each on 32 vCPUs (AMD EPYC).", "r²SCAN+rVV10 relaxation of a molecule in VASP, with the learned potential PET-MAD choosing the steps (2 atoms): 158 s on 8 vCPUs (AMD EPYC).", "r²SCAN+rVV10 single point of a molecule in VASP, after a rough start in RPBE (2 atoms): 181 s on 8 vCPUs (AMD EPYC).", "r²SCAN+rVV10 search for saddles and their ends in VASP, with the learned potential PET-MAD choosing the steps (128 atoms): 4,551 s on 32 vCPUs (AMD EPYC).", "rev-vdW-DF2 single point of a molecule in VASP, after a rough start in RPBE (2 atoms): 80 s on 8 vCPUs (AMD EPYC).", "RPBE single point of a molecule in VASP, after a rough start in RPBE (2 atoms): 27 s on 8 vCPUs (AMD EPYC).", "HSE06-D3(BJ) single point of a molecule in VASP, after a rough start in RPBE (2 atoms): 45 s on 8 vCPUs (AMD EPYC).", "rev-vdW-DF2 single point in VASP, after a rough start in RPBE, 4 runs (126 to 128 atoms): 338 to 948 s each on 16 vCPUs (AMD EPYC).", "RPBE single point in VASP, after a rough start in RPBE, 4 runs (126 to 128 atoms): 232 to 609 s each on 16 vCPUs (AMD EPYC, Intel Xeon).", "HSE06-D3(BJ) single point in VASP, after a rough start in RPBE, 4 runs (126 to 128 atoms): 1,293 to 2,026 s each on 32 vCPUs (AMD EPYC, Intel Xeon).", "r²SCAN+rVV10 force constants by finite differences in VASP, 4 runs (126 to 128 atoms): 4,812 to 7,573 s each on 32 vCPUs (AMD EPYC).", "r²SCAN+rVV10 force constants by finite differences in VASP (2 atoms): 467 s on 8 vCPUs (Intel Xeon)."]}